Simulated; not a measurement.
{"material": "amorphous Y₀.₆Hf₀.₄O₁.₇ on monolayer MoS₂", "family": "amorphous insulators on monolayer channels", "design": {"channel": "MoS2", "host": "Y", "guest": "Hf", "share": 0.4, "nitrogen": 0}, "what": "band alignment of amorphous Y₀.₆Hf₀.₄O₁.₇ and monolayer MoS₂, as the mean of 16 stacks", "method": "A stack is periodic, with one perfect trigonal prismatic sheet of 12 formula units between the two faces of a film of the insulator. The film was melted and quenched alone by the learned potential PET-MAD, with every mass set to 25 u, and four hydrogens on each face, which extra anions balance (two H₂O in an oxide). Restraints kept it within 21 Å, the anions apart, and each hydrogen on an anion near its face. That potential, with D3's dispersion, laid the sheet on the film and set the stack's height. Then r²SCAN+rVV10 relaxed its atoms for up to about eight steps at Γ, and r²SCAN at one other k-point lined up the sheet and the film's middle by the potentials at their atoms. The insulator's edges are medians over 6 cells of the glass alone, which PET-MAD quenched and r²SCAN relaxed. They are from PBE0 with 1/ε∞ of exact exchange, in one snapshot of PET-MAD's zero-point and 300 K vibrations. The sheet is cut from the 2H crystal, as r²SCAN+rVV10 relaxes that. Its edges are the free sheet's in HSE06, each moved as spin–orbit coupling moves r²SCAN's. The code is our DFT code, but for the crystal, the spin–orbit shifts and the glass's ε∞, which are VASP's. The optical permittivity is from r²SCAN in VASP.", "check_against_measurements": {"summary": "This method failed its check, against 20 barriers for holes by photoemission on MoS₂ and WS₂ of one or more layers. A change of insulator was 1.31 eV off (root mean square), where 0.5 was allowed and predicting no change gives 1.28. The values were 1.0 eV off, and the worst, one each of TiO₂ and ZnO, 2.5 eV. Three changes of channel on silica were 0.95 eV off, against 0.57. Six conduction edges by internal photoemission were from 0.4 eV too low to 1.4 eV too high. These figures are from before hydrogen was tethered to the anions in the melt. The channel's gap, which the barrier for electrons subtracts, is unchecked, as are the density, the permittivity and the bonds.", "properties": {}}, "caveats": ["The barriers rest on the dipoles of the film's faces, which the potential and the assumed amount of hydrogen set, and the standard errors leave that out. The potential feels no long-range field, and nothing keeps a film unpolarised. So a stack's barriers are for the film's middle, between faces whose own can differ by 2 eV. An insulator that is grown on a sheet may meet it quite differently, and its screening of the sheet's gap isn't included.", "A stack has a gap if r²SCAN gives it over 0.3 eV at its one k-point. The others are averaged in, and the mean is unsound if they are the majority.", "By our own rule, a cell is partly crystallised if its cations' strongest Bragg peak is over half a perfect crystal's. Glassy ones have 0.15 to 0.4 of it, and some lie between.", "The hybrid's gaps of these glasses can miss those of real films by about 2 eV either way. Silica's is 9.9 eV against a measured 8.9 (Afanas'ev and Stesmans, 2000).", "The quick quench leaves defects in some films, such as molecules of water, or silicon with under four anions."], "percent_of_stacks_with_a_gap": 100.0, "channel_gap_ev": 2.088, "values": {"electron_barrier_ev": 3.19, "hole_barrier_ev": 0.718, "insulator_gap_ev": 5.996, "density_g_cm3": 6.639, "optical_permittivity": 3.904}, "standard_errors_of_sampling": {"electron_barrier_ev": 0.093, "hole_barrier_ev": 0.067, "insulator_gap_ev": 0.098, "density_g_cm3": 0.057, "optical_permittivity": 0.037}, "standard_deviation_between_stacks_ev": 0.161, "with_the_glass_edges_from": {"r2scan": {"electron_barrier_ev": 2.745, "hole_barrier_ev": -0.323}, "hse06": {"electron_barrier_ev": 3.05, "hole_barrier_ev": 0.387}, "dielectric_dependent_pbe0_at_rest": {"electron_barrier_ev": 3.409, "hole_barrier_ev": 0.821}}, "partly_crystallised_but_counted_with_the_rest": {"stacks": "2 of 16", "cells_of_the_glass": "0 of 6"}, "estimate_for_four_sheets": {"how": "No such stack was calculated. Four free sheets' edges are placed by the potentials at their outermost sheet's atoms, in the monolayer's line-up. They are from a 6×6 k-mesh, which can widen the gap by about 0.1 eV.", "electron_barrier_ev": 3.198, "hole_barrier_ev": 1.258, "channel_gap_ev": 1.541}, "definitions": "The barrier for holes is the channel's valence edge less the insulator's, and that for electrons is the insulator's conduction edge less the channel's. By our own rule, the glass's valence edge passes over one filled level for every 20 anions, which in oxides usually puts it 0.2 to 0.7 eV under the highest, and with nitrogen can put it further. Its conduction edge passes over up to as many empty levels that are spread over fewer than ten atoms.", "run_times": ["r²SCAN and HSE06 on the channel in our DFT code, 2 runs (3 to 12 atoms): 8 to 30 s each on 16 vCPUs (AMD EPYC, Intel Xeon).", "melt, quench and vibrations of the glass with PET-MAD, 6 runs (100 atoms): 817 to 2,435 s each on 4 vCPUs (AMD EPYC, Intel Xeon).", "r²SCAN relaxation of the glass in our DFT code, 6 runs (100 atoms): 162 to 617 s each on 16 vCPUs (AMD EPYC, Intel Xeon).", "levels of the glass in our DFT code, once with HSE06 and twice with dielectric-dependent PBE0, 6 runs (100 atoms): 438 to 1,400 s each on 16 vCPUs (AMD EPYC, Intel Xeon).", "melt and quench of the film with PET-MAD, 16 runs (120 atoms): 1,309 to 3,450 s each on 4 vCPUs (AMD EPYC).", "relaxation of the sheet on the film with PET-MAD and D3, 16 runs (156 atoms): 370 to 601 s each on 4 vCPUs (AMD EPYC).", "r²SCAN+rVV10 relaxation of the stack in our DFT code, 16 runs (156 atoms): 68 to 135 s each on 16 vCPUs (AMD EPYC, Intel Xeon)."]}